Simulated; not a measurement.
{"formula": "Ag2SO4", "space_group": "Fddd", "property": "band gap under pressure", "method": {"name": "r²SCAN, from cells of slightly less and more volume with the shape and atoms relaxed, at 0 K", "program": "dft", "known_error": "In our tests of r²SCAN on nine mostly stiff crystals without moments, the gap's dE/d ln V was on average 1.0 eV from the measured one and its dE/dP 7 meV per GPa, though a soft crystal's error per GPa can be many times that."}, "notes": ["The remaining notes are on the crystal's structure and ground state.", "r²SCAN puts Cu's and Ag's filled d levels too high, so such a compound's gap is typically 0.8 to 1.5 eV too narrow, and can close."], "caution": "Some of these results are doubtful; see the notes after them.", "values": {"gap_slope_with_pressure_meV_per_GPa": 7.0, "gap_slope_with_log_volume_eV": -0.45, "least_direct_gap_slope_with_log_volume_eV": -0.64, "hydrostatic_bulk_modulus_GPa": 64.4}, "structure": {"origin_choice": 2, "cell": {"a": 5.573, "b": 10.964, "c": 12.539}, "sites": [["Ag", "16f", 0.125, 0.4262, 0.125], ["S", "8a", 0.125, 0.125, 0.125], ["O", "32h", 0.0267, 0.2955, 0.4436]], "relaxed_in": "r²SCAN", "starting_structure": "a calculated one from the Materials Project"}, "ground_state": {"method": "r²SCAN", "program": "dft", "energy_above_hull_meV_per_atom": 0, "band_gap_eV": 1.69, "magnetic_order": "none"}, "notes_on_the_results": {"notes": ["With 2% less and more volume (steps of 0.02 in ln V), and the shape and atoms relaxed, the pressure changes by +1.39 and −1.19 GPa, which is a bulk modulus of 64.4 GPa. Each 1% of volume changes a by 0.40%, b by 0.65% and c by −0.05%.", "The r²SCAN gap changes by +10 meV when squeezed and by −8 meV when stretched, so dE/d ln V is −0.45 eV and dE/dP is 7.0 meV per GPa.", "The least direct gap changes by +14 meV when squeezed and by −12 meV when stretched, so its dE/d ln V is −0.64 eV and its dE/dP is 10.0 meV per GPa.", "A slope of under 1 eV in the volume is within the method's error, so even its sign is unsure.", "The remaining notes are on the crystal's structure and ground state.", "The crystal's relaxation began in space group P1 with 14 atoms in the primitive cell, and ended within 0.03 Å of the higher symmetry of space group Fddd."]}, "run_times": {"this_property": ["r²SCAN relaxation in a fixed cell, 11 runs (14 atoms, 245 k-points): from 13 s (1 step) to 54 s (7 steps) on 16 vCPUs (AMD EPYC), summing to 5.8 min.", "r²SCAN single point with band energies, 3 runs (14 atoms, 48 k-points): from 9 s to 10 s (both of those: bands at 107 k-points) on 16 vCPUs (AMD EPYC), summing to 28 s.", "Together these used 1.7 vCPU-hours."]}}